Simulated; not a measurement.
{"formula": "CaAg2", "space_group": "Cmcm", "property": "relaxed structure and formation energy", "method": {"name": "r²SCAN", "program": "dft", "known_error": "On alloys and other crystals with few anions or none in our tests, it missed measured formation enthalpies by 0.05 eV per atom and volumes by 1.5% on average. Its competing phases and elements may have used any of our builds. Put on one zero, their energies agreed within 0.13 meV per atom in nine of ten, but about one magnetic run in fifty ended in another state."}, "notes": ["A learned potential took the relaxation's first steps, and DFT finished it. No distortion of lower symmetry was looked for, except any that an order of spins or orbitals brings, so the crystal may be unstable against one.", "The hull is built from a list of measured and predicted phases of these elements, in the same method. Most of those were relaxed by a learned potential and then loosely by DFT, which in a few left the potential's cell as it was.", "In our tests the cohesive energies of 22 transition metals missed by 0.4 eV per atom on average, and a compound carries its elements' errors in proportion.", "The states at the Fermi level are averaged over about 0.1 eV.", "A label such as Ag1 counts that element's sites, in the structure's order.", "The formation energy is relative to fcc Ca and fcc Ag."], "values": {"formation_energy_eV_per_atom": -0.254, "energy_above_hull_meV_per_atom": 27, "cohesive_energy_eV_per_atom": 2.86, "band_gap_eV": 0.0, "states_at_fermi_level_per_eV_per_atom": 0.42, "unenhanced_sommerfeld_coefficient_mJ_per_K2_per_mol_of_atoms": 0.99, "density_g_per_cm3": 6.22, "volume_Å3_per_atom": 22.78, "magnetic_order": "none", "dimensions_of_bonding": 3, "is_polar": false, "nearest_neighbours_Å": {"Ag–Ag": 2.85, "Ca–Ag": 3.01}, "neighbours": {"Ca": "11 Ag at 3.01 to 3.43 Å and 4 Ca at 3.82 Å", "Ag1": "6 Ag (4 at 2.85 and 2 at 2.93 Å) and 6 Ca (2 at 3.36 and 4 at 3.43 Å)", "Ag2": "6 Ag (4 at 2.85 and 2 at 3.44 Å) and 5 Ca (1 at 3.01, 2 at 3.11 and 2 at 3.17 Å)"}, "lowest_mixture_of_other_formulas": [{"formula": "Ca2Ag7", "space_group": "Cmcm", "share_of_atoms": 0.6, "formation_energy_eV_per_atom": -0.218, "structure_is_from": "the Materials Project"}, {"formula": "CaAg", "space_group": "Cmcm", "share_of_atoms": 0.4, "formation_energy_eV_per_atom": -0.306, "structure_is_from": "the Materials Project"}], "energy_above_that_mixture_meV_per_atom": 0}, "measured": ["Measured on CaAg2 (Imma): formation enthalpy -72 kJ/mol (by solution calorimetry).", "Measured on CaAg2 (Imma): formation enthalpy -0.25 eV per atom (by solution calorimetry).", "Measured on CaAg2 (Imma): volume 23.05 Å³/atom (diffraction)."], "structure": {"cell": {"a": 4.544, "b": 10.265, "c": 5.861}, "sites": [["Ca", "4c", 0, 0.2949, 0.25], ["Ag", "4a", 0, 0, 0], ["Ag", "4c", 0, 0.588, 0.25]], "relaxed_in": "r²SCAN", "before_relaxation": {"source": "a calculated one from the Alexandria database", "space_group": "Cmcm", "cell": {"a": 4.645, "b": 10.188, "c": 5.908}, "sites": [["Ca", "4c", 0, 0.2951, 0.25], ["Ag", "4a", 0, 0, 0], ["Ag", "4c", 0, 0.5904, 0.25]]}}, "notes_on_the_results": {"notes": ["The crystal lies 27 meV per atom above another structure of this formula, one from the Materials Project in space group Imma. That structure has a formation energy of −0.280 eV per atom and 22.9 Å³ per atom, and is listed with 6 atoms in its primitive cell. On its own mesh of k-points, that structure's gap is zero in r²SCAN. The Materials Project or the COD lists a sample in that space group.", "No lower state came from starting with parallel or opposed spins."]}, "run_times": {"relaxation_and_ground_state": ["The learned potential PET-MAD, first guess at the structure, which DFT may not use (6 atoms): 10 s on 4 vCPUs (AMD EPYC).", "r²SCAN single point, 10 runs: from 9 s (6 atoms, 72 k-points, spin-polarised) to 29 s (12 atoms, 120 k-points, spin-polarised, light settings) on 4 vCPUs (AMD EPYC), summing to 2.6 min.", "r²SCAN single point, 2 runs (12 atoms, spin-polarised, light settings): 12 s (120 k-points) and 19 s (150 k-points) on 16 vCPUs (AMD EPYC).", "r²SCAN relaxation (6 atoms, 300 k-points, 5 steps): 17 s on 4 vCPUs (AMD EPYC).", "r²SCAN relaxation (6 atoms, 672 k-points, 4 steps): 9 s on 16 vCPUs (AMD EPYC).", "r²SCAN single point with band energies (6 atoms, 320 k-points, bands at 302 k-points): 8 s on 16 vCPUs (AMD EPYC).", "Together these used 25 vCPU-minutes."]}}